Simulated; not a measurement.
{"material": "Fm-3m HfO₂(111), distorted by relaxation, on Fm-3m NbN(100)", "what": "A dielectric film's permittivity, and the inverse capacitance of its ideal interface, calculated in r²SCAN+rVV10", "check_against_measurements": "The interface capacitance from this method failed its check against measurements, so it is only an ideal, abrupt interface's and shouldn't be taken for a real device's. On six measured capacitors it did worse than guessing, being about 60 m²/F too low for two of amorphous Al₂O₃, for which sapphire stood in, and from 7 too low to 9 too high for the others. The permittivities were far better than guessing, but also missed the bars that were set beforehand: the static one through a few crystals with soft modes, and the electronic one narrowly.", "cell": {"method": "Both lattices are from r²SCAN+rVV10 in VASP, and the electrode is strained to fit the film. This is the pair's smallest fit, whose faces needn't be those that would grow. The learned potential PET-MAD, with D3's dispersion, relaxed 32 placings and chose the endings and how the two lie. r²SCAN+rVV10 in our DFT code then relaxed the stack to 0.01 eV/Å, within any symmetry that it nearly had, and with the electrode's last 3 Å held where that potential left it. The DFT runs have no spin. It wasn't searched for unstable modes, and nothing tests whether the two would react.", "film": {"bulk_lattice_lengths_A": [5.038, 5.038, 5.038], "atoms": 120, "thickness_between_outer_atoms_A": 22.6, "plane_at_the_interface_before_relaxing": "5 O"}, "electrode": {"bulk_lattice_lengths_A": [4.404, 4.404, 4.404], "atoms": 60, "thickness_between_outer_atoms_A": 10.0, "plane_at_the_interface_before_relaxing": "6 Nb and 6 N", "strain_in_the_plane": "−0.9% and −4.7%"}, "shortest_distance_across": "2.03 Å, from the electrode's Nb to the film's O"}, "warnings": ["Some of these results are doubtful; see the notes after them."], "definitions": "The permittivity is along the film's normal. For a film of thickness t, 1/C per area is t/(ε ε₀) plus this one interface's inverse capacitance, and a capacitor's other interface adds its own. t counts from where the film would begin if all its atoms had the density of its middle, and each Å by which that plane is moved into the film adds 11.29/ε m²/F. A negative value only means that the film acts thinner than t. The added oxide thickness is the same quantity in Å of SiO₂. The electrode's imperfect screening is included. A small part of that, the Fermi level's rise within its bands, was worked out from its levels outside the program. Here t counts from 0.75 Å above the electrode's highest atom. Our DFT code's own output counts t from the input's dielectric_boundary, midway between the two sides, and lacks that small part, so it prints another value.", "with_relaxed_ions": {"method": "r²SCAN+rVV10, on 5×3 k-points with 0.15 eV of Gaussian smearing. A charged sheet over the film draws in 3×10¹² electrons per cm², and the values come from a straight line through the potential's change in the film. The ions relax in its field, at 0 K, with the film free along its normal and in shear but clamped in its plane. Constant forces cancel those that the first relaxation left.", "program": "Our DFT code (PAW, 500 eV)", "known_error": "The permittivity was a median of 4% from measurements at room temperature, on 39 crystals, but four of the five measured above 30 came out 18 to 110% too high. The inverse capacitance failed its check, and in trials on about 40 stacks a thicker film, a tighter relaxation or an electrode's finer k-mesh moved it by up to 0.8 m²/F, but for one that then fell into another structure.", "warnings": ["Some of these results are doubtful; see the notes after them."], "why_null": "The film is too thin or uneven for one permittivity, which varies by 9% in its middle.", "errors_from_the_lines_bend_and_any_leak_alone": {"permittivity": 4.0, "inverse_capacitance_m2_per_F": 0.3}, "static_permittivity": null, "inverse_interface_capacitance_m2_per_F": -2.0, "added_oxide_thickness_A": -0.7, "notes_on_the_results": {"warnings": ["The gate stack's results may be inaccurate because the permittivity varies by 8.9% near the middle of the film. Use a thicker film of one material.", "So high a permittivity rests on a soft mode, and is very sensitive to the lattice and the temperature."]}}, "with_frozen_ions": {"method": "r²SCAN+rVV10, on 5×3 k-points with 0.15 eV of Gaussian smearing. A charged sheet over the film draws in 3×10¹² electrons per cm², and the values come from a straight line through the potential's change in the film. The ions are frozen.", "program": "Our DFT code (PAW, 500 eV)", "known_error": "The permittivity was 5% too high on average, against 36 measured crystals. This inverse capacitance wasn't compared with measurements. A k-mesh twice as fine moved it by up to 0.3 m²/F on ten electrodes. VASP repeated it within 0.5 on five of the six stacks that had a value in both codes.", "errors_from_the_lines_bend_and_any_leak_alone": {"permittivity": 0.02, "inverse_capacitance_m2_per_F": 0.1}, "electronic_permittivity": 4.85, "inverse_interface_capacitance_m2_per_F": -0.2, "added_oxide_thickness_A": -0.1}, "bulk_crystal": {"method": "The dielectric response of the film's bulk crystal in r²SCAN+rVV10, along the film's normal, at 0 K and in a fixed cell", "program": "our DFT code", "known_error": "Against measurements, the electronic value was 5% too high on average (41 crystals). The static one was a median of 5% off (43), but up to 60% too high where a mode is soft, and over three times too high in rutile.", "pressure_at_this_lattice_GPa": 1.4, "static_permittivity": 31.9, "electronic_permittivity": 4.93}, "structure": {"about": "As relaxed above. The first 120 atoms are the film's.", "cell_in_the_plane_A": [[0.0, 6.17], [-8.906, -3.085]], "symbols": "O Hf O O Hf O O Hf O O Hf O O Hf O O Hf O O Hf O O Hf O O Hf O O Hf O O Hf O O Hf O O Hf O O Hf O O Hf O O Hf O O Hf O O Hf O O Hf O O Hf O O Hf O O Hf O O Hf O O Hf O O Hf O O Hf O O Hf O O Hf O O Hf O O Hf O O Hf O O Hf O O Hf O O Hf O O Hf O O Hf O O Hf O O Hf O O Hf O O Hf O Nb N Nb N Nb N Nb N Nb N Nb N Nb N Nb N Nb N Nb N Nb N Nb N Nb N Nb N Nb N Nb N Nb N Nb N Nb N Nb N Nb N Nb N Nb N Nb N Nb N Nb N Nb N Nb N Nb N Nb N", "positions_A": "-5.37 0.63 39.58; -7.13 1.60 38.87; -7.14 -0.59 38.17; -7.13 1.47 36.77; -7.13 -0.45 35.94; -5.34 0.69 35.12; -7.13 -0.60 33.84; -5.35 0.61 32.99; -7.14 1.46 32.38; -5.37 0.77 30.70; -7.14 1.65 30.04; -7.15 -0.56 29.46; -7.11 1.51 27.95; -7.16 -0.39 27.12; -5.24 0.90 26.23; -7.10 -0.42 25.09; -5.33 0.80 24.13; -7.15 1.65 23.50; -5.47 1.12 21.63; -7.33 1.82 21.19; -7.26 -0.35 20.52; -7.05 1.92 19.14; -7.18 -0.06 18.37; -6.24 1.12 17.04; -1.83 0.50 39.64; -3.55 1.58 38.83; -3.60 -0.49 38.10; -3.55 1.57 36.70; -3.55 -0.47 35.95; -1.77 0.50 35.26; -3.55 -0.47 33.76; -1.81 0.57 33.01; -3.60 1.60 32.28; -1.83 0.50 30.87; -3.55 1.63 30.07; -3.61 -0.43 29.33; -3.54 1.66 27.91; -3.59 -0.36 27.10; -1.80 0.50 26.47; -3.62 -0.43 24.86; -1.86 0.58 24.20; -3.56 1.67 23.30; -1.37 0.39 22.26; -3.82 2.09 20.97; -3.42 -0.03 20.64; -3.63 1.83 18.78; -3.34 -0.32 18.50; -1.65 0.56 17.75; -3.54 3.62 39.62; -5.36 -1.51 38.79; -5.33 2.70 38.02; -5.37 -1.39 36.61; -5.36 2.63 35.93; -3.60 3.63 35.22; -5.37 2.77 33.65; -3.56 3.67 33.00; -5.33 -1.32 32.16; -3.55 3.67 30.82; -5.34 -1.40 30.06; -5.35 2.85 29.20; -5.38 -1.23 27.74; -5.35 2.77 27.12; -3.59 3.72 26.40; -5.36 2.99 24.69; -3.46 3.63 24.22; -5.63 -0.93 23.16; -3.71 3.95 22.05; -5.35 -1.04 21.10; -5.11 3.39 19.99; -5.31 -0.38 19.01; -5.31 2.78 17.88; -3.78 4.19 17.37; -7.12 -2.63 39.67; -0.01 1.58 38.78; -8.93 2.72 38.01; -8.91 -1.37 36.60; -0.01 -0.46 35.93; -7.14 -2.65 35.31; 0.00 -0.29 33.63; -7.13 -2.50 33.00; -0.03 1.78 32.15; -7.13 -2.64 30.92; -0.01 1.65 30.08; -0.01 -0.24 29.20; -0.01 1.83 27.72; 0.00 -0.35 27.09; -7.12 -2.58 26.49; 0.02 -0.12 24.80; -7.13 -2.28 24.05; 0.14 2.01 23.32; -7.12 -2.49 21.93; -0.08 1.75 21.28; -0.13 -0.13 20.22; -8.94 -1.03 18.82; -8.69 3.02 18.22; -6.93 -2.08 17.44; -8.91 0.64 39.57; -1.82 4.67 38.85; -1.77 2.55 38.13; -1.82 4.61 36.73; -1.81 2.62 35.95; -0.02 3.79 35.11; -1.82 2.55 33.79; -0.01 3.69 33.00; -1.77 4.62 32.33; 0.00 3.87 30.69; -1.81 4.71 30.06; -1.75 2.57 29.41; -1.83 4.63 27.96; -1.82 2.69 27.15; -0.09 3.92 26.27; -1.86 2.52 25.02; 0.07 3.84 24.20; -1.76 4.59 23.60; -0.06 3.98 21.84; -1.87 4.81 21.32; -1.86 2.54 20.81; -2.09 4.47 19.28; -1.81 2.77 18.08; -0.19 4.25 17.39; -6.49 1.20 6.30; -7.98 2.74 6.00; -7.99 2.75 8.24; -6.50 1.20 8.46; -6.56 1.21 10.78; -7.95 2.80 10.48; -7.99 2.66 12.75; -6.37 1.23 12.87; -6.51 1.23 15.03; -8.04 2.73 15.05; -6.49 -1.89 6.30; -7.98 -0.35 6.00; -7.99 -0.34 8.24; -6.50 -1.88 8.46; -6.47 -1.81 10.79; -8.02 -0.39 10.53; -7.96 -0.27 12.84; -6.55 -1.93 12.98; -6.46 -1.94 15.12; -7.95 -0.37 15.12; -0.56 4.28 6.30; -2.04 -0.35 6.00; -2.05 -0.34 8.24; -0.56 4.29 8.46; -0.48 4.30 10.81; -2.02 -0.44 10.47; -2.05 -0.27 12.76; -0.62 4.31 13.02; -0.64 4.17 15.19; -2.03 -0.35 15.07; -0.56 1.20 6.30; -2.04 2.74 6.00; -2.05 2.75 8.24; -0.56 1.20 8.46; -0.62 1.12 10.77; -2.05 2.76 10.66; -2.04 2.74 13.05; -0.49 1.21 12.93; -0.66 1.30 15.02; -2.02 2.63 16.03; -3.53 4.28 6.30; -5.01 -0.35 6.00; -5.02 -0.34 8.24; -3.53 4.29 8.46; -3.61 4.36 10.76; -5.05 -0.26 10.45; -5.00 -0.43 12.74; -3.46 4.28 12.94; -3.49 4.21 15.18; -4.98 -0.36 14.99; -3.53 1.20 6.30; -5.01 2.74 6.00; -5.02 2.75 8.24; -3.53 1.20 8.46; -3.45 1.13 10.77; -5.00 2.73 10.70; -4.99 2.82 13.24; -3.61 1.23 12.92; -3.46 1.29 15.09; -5.00 2.70 15.54"}, "notes_on_the_results": {"warnings": ["In the film's middle, bonds have changed by 0.10 Å rms and the spacing by +1.4%. So it is no longer quite the named crystal."]}, "run_times": ["structure search with the learned potential PET-MAD and D3 (180 atoms): 401 s on 16 vCPUs (AMD EPYC).", "r²SCAN+rVV10 relaxation of the stack in our DFT code (180 atoms): 1,840 s on 32 vCPUs (AMD EPYC).", "r²SCAN+rVV10 gating of the stack with frozen ions in our DFT code (180 atoms): 826 s on 32 vCPUs (AMD EPYC).", "r²SCAN+rVV10 gating of the stack with relaxed ions in our DFT code (180 atoms): 5,260 s on 60 vCPUs (Intel Xeon).", "r²SCAN+rVV10 dielectric response of the bulk crystal in our DFT code (3 atoms): 16 s on 16 vCPUs (AMD EPYC)."]}